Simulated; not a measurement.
{"material": "amorphous Ge₁₄Te₅₀Se₃₆", "nominal_atomic_percent": {"Ge": 14.0, "Se": 36.0, "Te": 50.0}, "how_its_cells_were_made": "A learned potential (a NEP) cooled 6 melts of about 100 atoms (starting temperature 1200 K) at 0.7 K/ps, under 0.3 GPa, and another, PET-MAD, annealed them. VASP, in r²SCAN+rVV10 without spin, then relaxed each glass's atoms and volume at 0 K. The melts were cooled under a load, which was chosen to bring six trial glasses near their measured densities. So fast a quench leaves more disorder than a real glass has, and the composition may really crystallise or unmix.", "caution": "Some of these results are doubtful; see the notes after them.", "cell": "Number 3 of 6. One cell's values scatter about the glass's.", "atoms_in_the_cell": {"Ge": 14, "Se": 36, "Te": 50}, "structure": {"method": "A learned potential's quench, last relaxed in r²SCAN+rVV10 by our DFT code.", "cubic_cell_side_angstrom": 15.032, "positions_angstrom": {"Ge": [[3.16, 5.8, 8.28], [2.24, 13.0, 6.61], [8.39, 5.75, 6.99], [3.08, 9.59, 14.93], [12.38, 10.81, 9.47], [3.47, 1.73, 14.0], [1.93, 7.73, 2.24], [1.62, 14.98, 0.84], [10.42, 11.82, 12.15], [1.63, 5.54, 4.85], [10.47, 14.84, 14.13], [6.09, 7.86, 6.99], [3.25, 0.33, 4.07], [0.56, 12.03, 9.08]], "Se": [[3.81, 7.41, 0.73], [4.23, 13.29, 3.38], [12.29, 4.31, 2.34], [11.91, 13.09, 13.46], [8.66, 3.51, 7.88], [9.0, 12.35, 4.67], [12.47, 13.14, 9.53], [14.93, 13.14, 7.08], [6.43, 5.88, 5.65], [2.98, 4.34, 6.39], [1.85, 4.39, 2.77], [6.05, 10.57, 9.69], [7.84, 7.48, 8.56], [3.61, 3.94, 14.92], [0.35, 6.01, 1.82], [2.88, 11.82, 8.61], [1.35, 9.91, 1.52], [1.55, 6.6, 13.33], [4.62, 4.31, 9.37], [5.02, 10.96, 14.95], [12.22, 11.34, 1.99], [8.44, 8.64, 3.78], [14.59, 9.86, 9.2], [3.3, 0.08, 6.45], [1.07, 1.57, 14.17], [9.38, 12.8, 10.21], [3.97, 14.91, 0.39], [10.49, 6.35, 6.02], [2.62, 7.68, 4.5], [11.72, 9.92, 11.63], [3.89, 8.01, 7.92], [14.01, 12.71, 2.54], [12.95, 2.52, 3.69], [1.04, 0.46, 3.11], [14.34, 5.72, 5.37], [9.73, 14.4, 1.32]], "Te": [[12.14, 1.8, 14.42], [7.08, 6.29, 14.57], [6.64, 2.25, 7.04], [0.6, 2.17, 9.51], [2.3, 12.54, 12.54], [12.97, 5.66, 14.22], [1.21, 4.67, 11.6], [10.8, 5.77, 12.4], [5.6, 10.54, 2.36], [8.39, 11.11, 13.69], [0.23, 2.27, 6.77], [9.84, 15.03, 5.17], [0.92, 6.37, 9.47], [7.32, 1.23, 4.48], [2.46, 0.22, 10.39], [10.11, 3.47, 1.2], [14.42, 9.91, 4.96], [7.24, 14.96, 1.15], [5.64, 8.92, 11.61], [11.74, 6.67, 10.06], [13.16, 1.53, 11.88], [7.43, 4.88, 12.17], [5.66, 10.23, 5.84], [11.6, 11.04, 5.43], [11.28, 2.56, 5.68], [12.86, 8.79, 2.42], [10.13, 6.72, 3.43], [6.86, 12.73, 10.74], [0.37, 12.77, 0.22], [4.59, 1.33, 11.63], [10.84, 9.74, 7.68], [14.42, 7.82, 6.81], [14.39, 7.89, 13.38], [13.07, 0.61, 6.61], [8.6, 0.37, 12.42], [14.69, 13.03, 11.28], [6.19, 7.83, 2.43], [7.49, 12.06, 6.66], [10.85, 8.04, 0.41], [4.63, 5.09, 11.79], [7.42, 2.07, 14.34], [5.85, 4.27, 1.18], [4.5, 2.48, 3.65], [8.23, 8.59, 12.32], [8.49, 4.27, 3.38], [9.1, 10.08, 1.21], [11.17, 2.41, 10.19], [2.07, 9.73, 12.51], [2.37, 11.79, 4.33], [12.6, 4.26, 8.81]]}}, "density": {"method": "The volume that VASP's r²SCAN+rVV10 gave after the learned potential's quench.", "known_error": "It was about 4% under the measured density in 32 chalcogenide glasses and films.", "g_per_cm3": 5.01}, "thermal_conductivity": {"method": "Calculated by the harmonic theory of Allen and Feldman, in r²SCAN+rVV10 without spin, by our plane-wave PAW DFT code. That relaxed the cell's atoms again at its volume, to 0.003 eV/Å, and found its force constants by perturbation theory, at 300 eV and Γ. They were interpolated to 4×4×4 wavevectors, with the long-ranged forces of the Born charges. A mode's diffusivity sums its couplings to the others by the heat flux, and we gave that sum's delta function a Gaussian's standard deviation of 0.3 meV, which is four spacings of the lower half of the modes. The modes have Bose–Einstein statistics, and the structure is frozen at every temperature. Anharmonicity, the long free paths of sound waves, any electrons' heat and a film's interfaces are left out.", "known_error": "It usually reads low, and it failed its check on changes. For about 35 chalcogenide glasses and films at room temperature, it gave a median of about 0.75 of the measured value, and 0.6 to 1.15 for eight in ten. Most bulk selenides read about 0.7, as did Ge₂Sb₂Te₅, the best-measured film, while one laboratory's films and two Te-rich glasses mostly read high. It followed the changes among bulk Ge–Ga–Se glasses, but among like tellurides it did worse than assuming none. Other temperatures are unchecked, and many such glasses soften or crystallise below 600 K.", "cautions": ["Some of these results are doubtful; see the notes after them."], "at_300_k_w_per_m_k": 0.126, "along_x_y_and_z_at_300_k_w_per_m_k": [0.124, 0.123, 0.133], "by_temperature_w_per_m_k": {"100 K": 0.119, "150 K": 0.124, "200 K": 0.125, "250 K": 0.126, "300 K": 0.126, "400 K": 0.127, "500 K": 0.127, "600 K": 0.127}, "notes_on_the_results": {"cautions": ["In this cell, some interpolated modes away from Γ are imaginary, and are left out."]}}, "dielectric_response": {"method": "Perturbation theory in r²SCAN+rVV10 by our DFT code, on one shifted k-point, with the ions' part from the harmonic modes at Γ. One soft mode can dominate that part in a cell.", "known_error": "These weren't checked against measurements, and defect levels in a quenched cell's gap can inflate them. In 99 chalcogenide cells the electronic constant was a median 6% above that of a method in VASP, and the static one 9%. In this cell, the program warned that the k-points may be too few for this response.", "electronic_dielectric_constant": 11.4, "static_dielectric_constant": 24.0, "mean_born_charges_e": {"Ge": 2.46, "Se": -1.3, "Te": 0.25}}, "notes_on_the_results": {"caution": ["Some or all of this glass's cells have partly unmixed, into domains about as wide as a cell. So the values can depend on the cell's size, and needn't be a uniform glass's. "]}, "run_times": ["r²SCAN+rVV10 relaxation, perturbation theory with a field and Allen–Feldman sums in our DFT code (100 atoms): 2,838 s on 16 vCPUs (AMD EPYC)."]}